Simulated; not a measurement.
{"formula": "Sr2MnTiO6", "space_group": "P4/mmm", "property": "band gap", "method": {"name": "HSE06, without phonons or spin–orbit coupling", "program": "dft", "known_error": "In our tests on 44 magnetic insulators of 3d metals, HSE06 missed the measured gap, mostly an edge of absorption, by 0.7 eV on average, and was usually too wide."}, "notes": ["Whether the gap is direct is judged in the zone of the magnetic cell, which is twice as large as the crystal's primitive cell and folds its bands.", "The remaining notes are on the crystal's structure and ground state.", "r²SCAN+U can choose the wrong magnetic order, or give one to a crystal that really has none."], "values": {"band_gap_eV": 2.34, "gap_type": "direct", "least_direct_gap_eV": 2.34, "sizes_of_the_largest_moments_within_atomic_spheres_μB": {"Mn": 2.57}}, "structure": {"cell": {"a": 5.441, "c": 3.863}, "sites": [["Sr", "2e", 0, 0.5, 0.5], ["Mn", "1a", 0, 0, 0], ["Ti", "1c", 0.5, 0.5, 0], ["O", "1b", 0, 0, 0.5], ["O", "1d", 0.5, 0.5, 0.5], ["O", "4j", 0.2461, 0.2461, 0]], "relaxed_in": "r²SCAN+U (U = 1.7 eV on Mn and 1.4 eV on Ti)", "starting_structure": "a calculated one from the Materials Project"}, "ground_state": {"method": "r²SCAN+U", "program": "dft", "energy_above_hull_meV_per_atom": 10, "band_gap_eV": 1.25, "magnetic_order": "antiferromagnetic"}, "notes_on_the_results": {"notes": ["The remaining notes are on the crystal's structure and ground state.", "The crystal lies 10 meV per atom above another structure of this formula, one from the Materials Project in space group Fm-3m."]}, "run_times": {"this_property": ["HSE06 single point with band energies (20 atoms, 3×3×3 k-mesh, bands at 4 k-points, spin-polarised): 30 s on 16 vCPUs (AMD EPYC)."]}}